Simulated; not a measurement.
{"formula": "SrIrZn2", "space_group": "R3m", "property": "Bader charges", "method": {"name": "r²SCAN, with Bader's analysis of the density", "program": "our DFT code", "known_error": "In our tests on over 100 crystals, our DFT code's and VASP's mean charges of an element differed by 0.01 e in the median, and by about 0.3 e at most, in perchlorates, where our DFT code's match a calculation with all the electrons."}, "notes": ["Sites are numbered by element in the order of the structure's list, and are given only where an element's atoms differ by 0.05 e or more.", "A Bader charge is not an oxidation state: in a salt it's usually smaller, and in an alloy it also counts how the atoms share the space.", "Our own script averages the atoms' charges, and gives any maximum of the density on a bond between two like atoms of a non-metal or metalloid to those atoms.", "Electrons between the atoms, as in an electride, count as an atom's unless the density has a maximum there.", "The values leave out spin–orbit coupling."], "structure": {"cell": {"a": 4.355, "c": 16.134}, "sites": [["Sr", "3a", 0, 0, 0], ["Ir", "3a", 0, 0, 0.1901], ["Zn", "3a", 0, 0, 0.5215], ["Zn", "3a", 0, 0, 0.8128]], "relaxed_in": "r²SCAN", "starting_structure": "a calculated one from the Alexandria database"}, "values": {"mean_charges_e": {"Sr": 1.37, "Ir": -1.5, "Zn": 0.06}, "charges_of_unlike_sites_e": {"Zn1": 0.14, "Zn2": -0.01}, "mean_basin_volumes_Å3": {"Sr": 21.3, "Ir": 30.0, "Zn": 18.5}}, "ground_state": {"method": "r²SCAN", "program": "our DFT code", "energy_above_hull_meV_per_atom": 30, "magnetic_order": "none"}, "run_times": {"this_property": ["Our DFT code, r²SCAN single point with Bader charges (4 atoms, 2,560 k-points): 18 s on 4 vCPUs (AMD EPYC)."]}}